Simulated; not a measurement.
{"material": "Mn₃NiN on 4H-SiC(0001)", "family": "contacts to silicon carbide", "design": {"semiconductor": "4H-SiC", "face": "(0001)", "contact": "Mn3NiN"}, "method": "Our DFT code. The contact is strained by up to 7% to fit the semiconductor's face, in up to eight orientations. For each, the learned potential PET-MAD searches where the two crystals end and how their outer atoms lie. Cells are ranked by its interface energy plus its energy for straining 1 nm of the contact. The lowest four, of those within 0.4 J/m² of the lowest, are relaxed in r²SCAN with PAW at 480 eV. Each alternates semiconductor and contact, with no vacuum and two interfaces, which are searched separately. Unless the face is polar, its barrier is the mean of the two. The electrostatic potential in the semiconductor's middle places the bulk's HSE06 band edges against r²SCAN's Fermi level, and the result is the mean over the cells. A cell's k-mesh is shifted to leave out the zone's centre and its other high-symmetry points, so that r²SCAN's narrow gap holds the Fermi level back less. VASP supplied the edges' small steps from the k-mesh to the true extrema, and the valence edge's rise by spin–orbit coupling.", "check_against_measurements": {"summary": "This method failed its comparison with measurements on such contacts. Against 8 published barriers of cleanly laid or reacted contacts on bare 6H-SiC, it was 0.39 eV off (root mean square), and 0.18 eV too high on average. Seven more, on oxygen-covered 3C-SiC, were 0.71 eV too low. Over all 15, the difference between two contacts was 0.51 eV off, which is worse than the 0.41 eV of predicting none, and had the right sign in only 12 of 23 pairs that differ by 0.2 eV or more. Most compounds, and interface energies, are unchecked. The calculated gaps are 0.11 to 0.14 eV under the measured ones in Hara's thesis (Kyoto University). So these values are this method's, and aren't known to be a real contact's.", "properties": {}}, "no_result": "1 of its 1 cells gave no result, as their electrons didn't reach self-consistency, their distances or energies were impossible, or their runs were lost.", "run_times": ["structure search with the learned potential PET-MAD, 3 runs (85 to 270 atoms): 479 to 1,585 s each on 16 vCPUs (AMD EPYC)."]}